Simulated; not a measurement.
{"formula": "PbNb3S6", "space_group": "P6_3/mcm", "property": "plasma frequency and Fermi velocity", "method": {"name": "r²SCAN", "program": "The DFT code and BoltzTraP2 26.3.1", "known_error": "In our tests on 28 metals, its plasma frequencies missed the measured ones by 13% in the median and were mostly too high, most of all in the magnets Fe and FeSn, at 1.7 and 2.6 times the measured."}, "notes": ["BoltzTraP2 interpolated the bands from 260 irreducible k-points. The sums over the Fermi surface are at 300 K, without spin–orbit coupling. The plasma frequency is Drude's, unscreened. All electrons are taken to have one mean free path λ, which isn't calculated. Correlations that make electrons heavier are left out."], "values": {"plasma_frequency_eV": 2.15, "rms_fermi_velocity_1e5_m_per_s": 3.62, "resistivity_times_mean_free_path_1e-16_ohm_m2": 38.9, "lowest_plasma_frequency_eV": 0.5, "highest_plasma_frequency_eV": 2.61, "resistivity_times_mean_free_path_along_best_axis_1e-16_ohm_m2": 26.4, "resistivity_times_mean_free_path_along_worst_axis_1e-16_ohm_m2": 732}, "structure": {"cell": {"a": 5.842, "c": 14.881}, "sites": [["Pb", "2b", 0, 0, 0], ["Nb", "2a", 0, 0, 0.25], ["Nb", "4c", "1/3", "2/3", 0.25], ["S", "12k", 0.3359, 0, 0.1462]], "relaxed_in": "r²SCAN", "starting_structure": "a calculated one from the Materials Project"}, "ground_state": {"method": "r²SCAN", "program": "dft", "energy_above_hull_meV_per_atom": 0, "magnetic_order": "none"}, "notes_on_the_results": {"notes": ["The plasma frequency is 2.61 eV in the ab plane and 0.50 along c, with a root mean square of 2.15. On their own k-mesh, these sums have 0.30 states per eV and atom at the Fermi level.", "The resistivity times λ is 26.4 × 10⁻¹⁶ Ω m² in the ab plane and 732 along c, with a harmonic mean of 38.9."]}, "run_times": {"this_property": ["r²SCAN single point with band energies, 7 runs (20 atoms, 147 k-points): from 14 s (bands at 30 k-points) to 50 s (bands at 320 k-points) on 16 vCPUs (AMD EPYC), summing to 3.7 min.", "BoltzTraP2, band interpolation and Boltzmann transport, 4 runs (20 atoms, 6 bands): from 3 s (30 irreducible k-points) to 3 s (260 irreducible k-points) on 4 vCPUs (AMD EPYC), summing to 12 s.", "Together these used 60 vCPU-minutes."]}}